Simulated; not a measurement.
{"formula": "YNi2Ga2", "space_group": "I4/mmm", "property": "optical response and colour of a metal", "method": {"name": "r²SCAN", "program": "dft", "known_error": "In our tests on 21 metals, its reflectance near 633 nm missed the measured one by 4 percentage points in the median, but by 19 to 28 in copper, TiN and AuAl₂, and in an earlier test by 38 in VN."}, "notes": ["The spectrum is that of independent particles, without local fields or spin–orbit coupling. The free electrons' damping isn't calculated, but taken as 0.1 eV. The transitions between bands are smeared by 0.1 eV, and their lifetimes, which would smooth peaks and dips, are left out.", "A reflectance is a flat surface's at normal incidence, and the colour is that of its mirror reflection in daylight. They and ε are means over polarisations. The film is free-standing and has that mean ε, and the sunlight is AM1.5G. The sphere is far smaller than the wavelength, and a value for a range is a mean over photon energy.", "The lowest plasmon is taken as the first energy at which ε₁ rises through zero with an ε₂ under 2, or under 5 if that zero is sharp. The strongest peak of energy loss can lie far higher. Over 8 eV ε₁ often grazes zero, so the plasmon can be many eV wide, and another zero could have counted. Its energy hasn't been tested against measurement."], "caution": "The crystal's structure or ground state is in some doubt; see the notes after the results.", "structure": {"cell": {"a": 4.032, "c": 9.854}, "sites": [["Y", "2a", 0, 0, 0], ["Ni", "4e", 0, 0, 0.3831], ["Ga", "4d", 0, 0.5, 0.25]], "relaxed_in": "r²SCAN", "starting_structure": "a calculated one from the Alexandria database"}, "values": {"unscreened_plasma_energy_of_free_electrons_eV": 5.92, "least_unscreened_plasma_energy_over_polarisations_eV": 4.49, "polarisation_of_plasmon_and_onset": "across c", "lowest_plasmon_eV": 13.96, "interband_onset_eV": null, "reflectance_percent": {"450 nm": 46, "550 nm": 57, "633 nm": 65, "650 nm": 66}, "permittivity_at_633_nm": {"ε1": -10, "ε2": 14}, "interband_ε2": {"0.5 eV": 45, "0.75 eV": 39, "1 eV": 26, "1.25 eV": 15, "1.5 eV": 19, "2 eV": 13, "3 eV": 10, "5 eV": 6.7}, "plasmonic_quality_−ε1/ε2_at_633_nm": 0.72, "colour_CIELAB": {"L*": 80, "a*": 3, "b*": 11, "C*": 12}, "sunlight_absorbed_by_an_opaque_piece_percent": 35, "daylight_through_a_10_nm_film_percent": 35, "width_of_hyperbolic_range_eV": 0.0, "absorption_of_a_small_sphere_in_water_um2_per_um3": {"400 to 700 nm": 23, "700 to 1350 nm": 5.3}, "mean_interband_ε2_from_800_to_2500_nm": 27}, "ground_state": {"method": "r²SCAN", "program": "dft", "energy_above_hull_meV_per_atom": 66, "magnetic_order": "none"}, "notes_on_the_results": {"notes": ["The free electrons' plasma energy is 5.92 eV (6.5 across c and 4.5 along c). The plasmon is given for light polarised across c, where the crystal conducts best. That polarisation's ε₁ first rises through zero at 3.50 eV, but with an ε₂ of 8.3 that is too damped to count as a plasmon. The lowest zero that is sharp, or has little loss, is the plasmon at 13.96 eV.", "Up to 8 eV, the mean ε₂ of the transitions between bands has a local peak of 22 at 1.6 eV. For light polarised across c, the ε₂ of the transitions between bands is already over 1 at 0.3 eV, the lowest energy that is looked at, so no onset is given. A clear window, in which it stays under 1 just above the plasmon, is looked for only where the plasmon lies under 5 eV.", "At 633 nm, depending on the polarisation, it reflects 68% across c and 60% along c, a contrast of 7 points by the unrounded values.", "The absorption of a small sphere of it in water has no strong, clear peak between 0.5 and 5 eV, but rises to 68 μm² per μm³ by 5 eV. The sphere's plasmon needs ε₁ near −3.5 and a small ε₂.", "From 4.35 eV to 5.85 eV, ε₁ is negative for one polarisation and positive for another, and that is the widest of several such stretches. But to count as hyperbolic it has to be larger in size than ε₂ in both, and no such range is 0.05 eV wide. Within that stretch it comes nearest at 5.57 eV, where ε is −1.8 + 7.4i across c and 2.0 + 8.2i along c.", "The remaining notes are on the crystal's structure and ground state.", "Another structure of this formula, one from OQMD in space group P4/nmm, lies 44 meV per atom below the crystal."]}, "run_times": {"this_property": ["r²SCAN single point with independent-particle optics (5 atoms, 864 k-points, 79 bands, k·p interpolation between the k-points): 60 s on 4 vCPUs (AMD EPYC)."]}}